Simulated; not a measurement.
{"formula": "NbSe3", "space_group": "P2_1/m", "property": "electron–phonon coupling and superconductivity", "method": {"name": "Harmonic phonons and their coupling to the electrons by linear response in PBEsol, without spin–orbit coupling, and then the isotropic Eliashberg equations, with an assumed μ* of 0.13, the conventional value (arXiv:cond-mat/9604124), which we take at the phonons' root mean square energy", "program": "dft", "known_error": "In our tests on 33 superconductors, which were without spin–orbit coupling, it missed the measured transition temperatures by a factor of about two on average, and 19 values of λ that are inferred from experiment by a factor of 1.4."}, "notes": ["The mesh of phonons stands for a supercell 12 Å wide. The electrons' smearing of 0.4 eV, with which the phonons were calculated, can hide a weak charge-density wave. For the sums over the Fermi surface, the phonons and their coupling were interpolated onto a much denser mesh.", "Our own script gets the gap at 0 K, which is Δ and not 2Δ, from the isotropic transition by Mitrović's fit, the coherence length from that gap, and the penetration depth from λ and the plasma energy, as means over directions for a crystal without defects.", "It's in PBEsol since the DFT code's linear response in r²SCAN, as we've set it up, could have outlasted the time that we give a run."], "caution": "Some of these results are doubtful; see the notes after them.", "structure": {"cell": {"a": 10.087, "b": 3.495, "c": 15.586, "beta": 108.17}, "sites": [["Nb", "2e", 0.0351, 0.25, 0.3825], ["Nb", "2e", 0.3338, 0.25, 0.0389], ["Nb", "2e", 0.3886, 0.25, 0.7066], ["Se", "2e", 0.1235, 0.25, 0.5671], ["Se", "2e", 0.406, 0.25, 0.2241], ["Se", "2e", 0.4619, 0.25, 0.906], ["Se", "2e", 0.5807, 0.25, 0.4124], ["Se", "2e", 0.7551, 0.25, 0.586], ["Se", "2e", 0.7784, 0.25, 0.2518], ["Se", "2e", 0.8281, 0.25, 0.0754], ["Se", "2e", 0.8394, 0.25, 0.9254], ["Se", "2e", 0.934, 0.25, 0.7368]], "relaxed_in": "r²SCAN+rVV10", "starting_structure": "a measured one from the Crystallography Open Database"}, "values": {"electron_phonon_coupling_lambda": 0.46, "lambda_by_the_element_that_moves": {"Nb": 0.12, "Se": 0.34}, "three_lowest_branches_share_of_lambda_percent": 24, "most_strongly_coupled_share_of_the_zone_that_gives_half_of_lambda_percent": 30, "superconducting_temperature_K": 0.61, "superconducting_temperature_at_other_mu_star_K": {"0.10": 1.1, "0.16": 0.28}, "superconducting_temperature_anisotropic_K": 1.5, "superconducting_temperature_by_mcmillans_formula_K": 0.71, "superconducting_temperature_by_allen_and_dynes_formula_K": 0.73, "superconducting_gap_meV": 0.092, "gap_spread_percent": 200, "london_penetration_depth_nm": 140, "coherence_length_nm": 570, "sommerfeld_coefficient_with_phonon_enhancement_mJ_per_K2_per_mol_of_formula_units": 2.5, "states_of_both_spins_at_fermi_level_per_eV_per_atom": 0.18, "plasma_energy_eV": 1.7, "root_mean_square_fermi_speed_1e6_m_per_s": 0.37, "coupling_weighted_logarithmic_mean_phonon_energy_meV": 13, "coupling_weighted_root_mean_square_phonon_energy_meV": 16, "lambda_times_mean_square_phonon_energy_meV2": 130, "phonon_energy_below_which_half_of_lambda_lies_meV": 11, "highest_phonon_energy_meV": 39}, "measured": ["Measured: plasma energy 1.15 eV (along chain direction).", "Measured: superconducting temperature 0.9 K (filamentary superconductivity, compacted powder)."], "ground_state": {"method": "r²SCAN+rVV10", "program": "dft", "energy_above_hull_meV_per_atom": 0, "magnetic_order": "none"}, "notes_on_the_results": {"notes": ["The values aren't for the structure given, but for the one to which it relaxes again in PBEsol without dispersion forces, where its volume is 2.5% smaller.", "The anisotropic transition temperature is from equations that let the gap vary over the Fermi surface, and follow the density of states away from the Fermi level. At a quarter of that temperature, the middle 90% of the states at the Fermi level have gaps of 0.04 to 0.31 meV, a spread of 196% of their mean.", "With an eighth of the points on the mesh for the Fermi surface, λ comes out within 1%, and the transition within 0.1 K. The full mesh's density of states is within 3% of the converged one. The phonons' own mesh wasn't refined. At q = (0, 0, 0.5), q = (0, 0.5, 0.5), q = (0.5, 0, 0), q = (0.5, 0, −0.5), q = (0.5, 0.5, 0) and q = (0.5, 0.5, −0.5) in the reciprocal axes of the cell that is given, where a distortion would double the primitive cell, the phonons are merely interpolated, so an instability there could be missed.", "A run warned that the anisotropic equations gave gaps of both signs. An assumed μ* can then stand for too little repulsion, so their transition temperature may be too high."]}, "run_times": {"this_property": ["PBEsol single point (24 atoms, 24 k-points): 17 s on 4 vCPUs (AMD EPYC).", "PBEsol relaxation, 2 runs (24 atoms): 34 s (72 k-points, 9 steps) and 41 s (168 k-points, 6 steps) on 16 vCPUs (AMD EPYC).", "PBEsol DFPT electron–phonon coupling with its ground state, Boltzmann resistivity and Eliashberg equations (24 atoms, 108 k-points, 4-point q-mesh, 2,048-point fine k- and q-mesh): 2.1 h on 60 vCPUs (Intel Xeon).", "Together these used 125 vCPU-hours."]}}